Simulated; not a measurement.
{"formula": "La4MgAg", "space_group": "P4/mmm", "property": "a calculation that gave no result", "of": {"calculation": "magnetocrystalline anisotropy", "settings": {"functional": "r2SCAN", "self-consistent": false}}, "method": {"name": "magnetocrystalline anisotropy, for the crystal as relaxed in r²SCAN", "program": "dft"}, "notes": ["The remaining notes are on the crystal's structure and ground state.", "r²SCAN can give a metal moments that are too large, or that the real one lacks, and can choose the wrong order."], "structure": {"cell": {"a": 3.883, "c": 12.933}, "sites": [["La", "2g", 0, 0, 0.358], ["La", "2h", 0.5, 0.5, 0.1592], ["Mg", "1a", 0, 0, 0], ["Ag", "1d", 0.5, 0.5, 0.5]], "relaxed_in": "r²SCAN", "starting_structure": "a calculated one from the Alexandria database"}, "ground_state": {"method": "r²SCAN", "program": "dft", "energy_above_hull_meV_per_atom": 12, "magnetic_order": "ferromagnetic", "kind_of_order_is_decided_in_this_method": false}, "notes_on_the_results": {"notes": ["The anisotropy is not settled, since the spins' response to spin–orbit coupling could not be solved."]}, "run_times": {"this_calculation": ["r²SCAN single point with force-theorem magnetic anisotropy, stopped by an error (6 atoms, 200 k-points, spin-polarised): 25 s on 16 vCPUs (AMD EPYC)."]}}